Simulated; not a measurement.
{"formula": "BaCu2S2", "space_group": "Pnma", "property": "large polarons", "method": {"name": "r²SCAN, by Fröhlich's model and Feynman's solution of it, from the band masses, the Born charges and the vibrations at Γ", "program": "dft", "known_error": "In our tests on six simple semiconductors and halides, the electrons' coupling lay within 20% of the value that follows from measurements in five (listed by Devreese, arXiv:cond-mat/0004497) and was half of it in CuCl (whose measured phonon we took from memory), and holes, edges of d or f bands and compounds of Pb, Bi or Po weren't tested."}, "notes": ["Masses are in electron masses, at the polar phonons' energy from each band edge, and α is the Fröhlich coupling. The model leaves out short-range forces, which can trap a carrier whatever its α.", "Here k is in the reciprocal vectors of the cell that is given.", "The remaining notes are on the crystal's structure and ground state.", "A real form can lie above another if it is made at high pressure or temperature. DFT can also misrank two forms, as r²SCAN puts rutile above anatase, and hcp Co above bcc.", "r²SCAN puts Cu's and Ag's filled d levels too high, so such a compound's gap is typically 0.6 to 1.1 eV too narrow, and can close."], "caution": "Some of these results are doubtful; see the notes after them.", "values": {"electron_frohlich_coupling": null, "electron_polaron_binding_meV": null, "electron_polaron_mass_m_e": null, "hole_frohlich_coupling": 1.36, "hole_polaron_binding_meV": 37, "hole_polaron_mass_m_e": 0.97, "mean_longitudinal_polar_phonon_meV": 26}, "structure": {"cell": {"a": 9.238, "b": 4.026, "c": 10.356}, "sites": [["Ba", "4c", 0.2394, 0.25, 0.1759], ["Cu", "4c", 0.0567, 0.25, 0.8858], ["Cu", "4c", 0.0828, 0.25, 0.4561], ["S", "4c", 0.3433, 0.25, 0.4586], ["S", "4c", 0.4814, 0.25, 0.8332]], "relaxed_in": "r²SCAN", "starting_structure": "a measured one from the Crystallography Open Database"}, "ground_state": {"method": "r²SCAN", "program": "dft", "energy_above_hull_meV_per_atom": 9, "magnetic_order": "none"}, "notes_on_the_results": {"notes": ["ε∞ is 7.94 and ε₀ is 16.3, and 1/ε∞ − 1/ε₀, as a mean over directions, is 0.0648. The longitudinal polar modes that screen most lie between 17 and 34 meV.", "Electrons, at a point near k = (0.11, 0, 0): the conductivity mass is 0.69, and α uses ⟨√m⟩² = 0.68. Summed over the polar modes, α is 1.22, and with a mean phonon of 27 meV the length √(ħ/2mω) is 14.5 Å. The polaron is bound by 32.9 meV, and its mass is 0.90. With the band's anisotropy, the coupling adds to the polaron's mass, to first order, as α = 1.47 would in a round band. By direction and band, the masses run from about 0.31 to 1.8 or more, so one mass stands for them only roughly. None of these numbers for the electrons counts as a value, since in r²SCAN another valley, or a flat stretch of the band, lies within 0.05 eV of their edge, and the model leaves that out.", "Holes, at Γ: the conductivity mass is 0.71, and α uses ⟨√m⟩² = 0.83. Summed over the polar modes, α is 1.36, and with a mean phonon of 26 meV the length √(ħ/2mω) is 13.2 Å. The polaron is bound by 36.5 meV, and its mass is 0.97. With the band's anisotropy, the coupling adds to the polaron's mass, to first order, as α = 1.71 would in a round band. By direction and band, the masses run from about 0.30 to 1.7 or more, so one mass stands for them only roughly. At a point near k = (0.11, 0, 0) the valence bands are within 0.02 eV of this edge, which a parabola with that conductivity mass wouldn't be, so the holes' values are rough.", "Each band within 0.12 eV of an edge is calculated out to 0.4 Å⁻¹ from it, and interpolated smoothly between the calculated directions. The conductivity mass is from the carriers' mean squared speed in those bands, by Boltzmann's weights. Their kT is set to two fifths of the phonons' energy, so that a parabolic band's current would be carried at that energy.", "For the coupling and the range of masses, a band is taken as a parabola in each direction, which understates α and the polaron's mass where it flattens further out. Where it doesn't reach the phonons' energy, the parabola is fitted where it comes nearest to that, and is rough. In the coupling, a split-off band counts by its Boltzmann factor at 300 K, or is left out if it's over 0.04 eV away and flat in some direction. A polaron's mass is the conductivity mass times the factor that Feynman's whole solution gives for the ellipsoid that best fits its band.", "With so narrow a calculated gap, ε∞ and a light band's mass can be far off, and the polarons' values with them.", "The remaining notes are on the crystal's structure and ground state.", "The crystal lies 9 meV per atom above another structure of this formula, one from our own calculations in space group P2_1/c."]}, "run_times": {"this_property": ["r²SCAN DFPT Γ-point phonons, permittivity and Born charges with their ground state (20 atoms, 72 k-points, 200-point k-mesh for the density and further k-points of its own for the field's response): 10 s on one H100 GPU.", "r²SCAN single point with band energies, 2 runs (20 atoms, 24 k-points): 17 s (bands at 99 k-points) and 19 s (bands at 56 k-points) on 16 vCPUs (AMD EPYC).", "r²SCAN single point with band energies, 2 runs (20 atoms, 24 k-points): 15 s (bands at 1 k-point) and 20 s (bands at 7 k-points) on 4 vCPUs (AMD EPYC).", "Together these used 12 vCPU-minutes and 10 s of an H100."]}}